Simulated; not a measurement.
{"formula": "Ba2BiInSe5", "space_group": "Cmc2_1", "property": "relaxed structure and formation energy", "method": {"name": "r²SCAN+rVV10", "program": "dft", "known_error": "On compounds with a large volume per atom in our tests, it missed measured formation enthalpies by 0.06 eV per atom and volumes by 1.7% on average. Its competing phases and elements may have used any of our builds. Put on one zero, their energies agreed within 0.13 meV per atom in nine of ten, but about one magnetic run in fifty ended in another state."}, "notes": ["A learned potential took the relaxation's first steps, and DFT finished it. No distortion of lower symmetry was looked for, except any that an order of spins or orbitals brings, so the crystal may be unstable against one.", "The values with spin–orbit coupling rest on a further run, with no atom moved. All the others leave it out. In our tests on four compounds of Pb, formation energies lay 0.12 eV per atom below measured enthalpies on average without the coupling, and 0.03 below with it.", "The hull is built from a list of measured and predicted phases of these elements, in the same method. Most of those were relaxed by a learned potential and then loosely by DFT, which in a few left the potential's cell as it was.", "Without spin–orbit coupling, which lowers free atoms of Tl, Pb, Bi and Po, the cohesive energy is too high.", "A label such as Ba1 counts that element's sites, in the structure's order.", "The formation energy is relative to bcc Ba, rhombohedral Bi, fcc In and trigonal Se.", "Our list of phases has no other structure of this formula, so none was compared."], "caution": "Some of these results are doubtful; see the notes after them.", "structure": {"cell": {"a": 4.325, "b": 19.093, "c": 13.23}, "sites": [["Ba", "4a", 0, 0.1134, 0], ["Ba", "4a", 0, 0.129, 0.3735], ["Bi", "4a", 0, 0.2163, 0.6632], ["In", "4a", 0, 0.442, 0.2438], ["Se", "4a", 0, 0.045, 0.6322], ["Se", "4a", 0, 0.2847, 0.0177], ["Se", "4a", 0, 0.3125, 0.32], ["Se", "4a", 0, 0.3585, 0.6843], ["Se", "4a", 0, 0.4957, 0.914]], "relaxed_in": "r²SCAN+rVV10", "before_relaxation": {"source": "a measured one from the Crystallography Open Database", "space_group": "Cmc2_1", "cell": {"a": 4.328, "b": 19.117, "c": 13.181}, "sites": [["Ba", "4a", 0, 0.1128, 0], ["Ba", "4a", 0, 0.1284, 0.3758], ["Bi", "4a", 0, 0.218, 0.6638], ["In", "4a", 0, 0.4408, 0.2426], ["Se", "4a", 0, 0.0444, 0.6325], ["Se", "4a", 0, 0.2837, 0.0185], ["Se", "4a", 0, 0.3123, 0.321], ["Se", "4a", 0, 0.3587, 0.6855], ["Se", "4a", 0, 0.4965, 0.9127]]}}, "values": {"formation_energy_eV_per_atom": -1.454, "energy_above_hull_meV_per_atom": 0, "cohesive_energy_eV_per_atom": 4.03, "band_gap_eV": 1.41, "gap_is_direct": false, "least_direct_gap_eV": 1.66, "density_g_per_cm3": 6.04, "volume_Å3_per_atom": 30.35, "magnetic_order": "none", "formation_energy_with_spin_orbit_eV_per_atom": -1.423, "band_gap_with_spin_orbit_eV": 1.31, "least_direct_gap_with_spin_orbit_eV": 1.52, "dimensions_of_bonding": 3, "is_polar": true, "nearest_neighbours_Å": {"In–Se": 2.55, "Bi–Se": 2.73, "Ba–Se": 3.26}, "neighbours": {"Ba1 and Ba2": "8 Se at 3.26 to 3.78 Å", "Bi": "6 Se at 2.73 to 3.30 Å [BiSe₆ octahedron, uneven bonds, angles 85 to 97°]", "In": "4 Se (1 at 2.55, 2 at 2.63 and 1 at 2.67 Å) [InSe₄ tetrahedron, angles 96 to 117°]", "Se1": "2 In at 2.63 Å (111° apart), 1 Bi at 3.30 Å and 2 Ba at 3.49 and 3.78 Å", "Se2": "2 Bi at 2.90 Å (97° apart) and 3 Ba (1 at 3.28 and 2 at 3.32 Å)", "Se3": "1 In at 2.67 Å, 2 Bi at 3.05 Å and 3 Ba (2 at 3.51 and 1 at 3.57 Å)", "Se4": "1 Bi at 2.73 Å and 4 Ba (2 at 3.30 and 2 at 3.32 Å)", "Se5": "1 In at 2.55 Å and 4 Ba (2 at 3.26 and 2 at 3.32 Å)"}, "shortest_distances_of_other_pairs_Å": {"Bi–In": 3.87}, "lowest_mixture_of_other_formulas": [{"formula": "Ba2In2Se5", "space_group": "Pbca", "share_of_atoms": 0.5, "formation_energy_eV_per_atom": -1.519, "structure_is_from": "the Materials Project"}, {"formula": "BaBi2Se4", "space_group": "P-6", "share_of_atoms": 0.389, "formation_energy_eV_per_atom": -1.04, "structure_is_by_analogy": true}, {"formula": "BaSe", "space_group": "Fm-3m", "share_of_atoms": 0.111, "formation_energy_eV_per_atom": -2.395, "structure_is_from": "the Materials Project"}], "energy_above_that_mixture_meV_per_atom": -24}, "measured": ["Measured at an unlisted temperature: a = 4.328 Å, b = 19.117 Å and c = 13.181 Å (Lin et al., Journal of Materials Chemistry, 2012; COD 7215114). The relaxed volume is 0.2% larger. In the measured cell, the relaxed fractional coordinates put every atom within 0.04 Å of its measured place.", "Measured: band gap 1.4 eV.", "Measured: density 6.049 g/cm³ (single crystal, 293 K, X-ray density, single-crystal X-ray diffraction).", "Measured: optical gap 1.4 eV (powder, 298 K, diffuse reflectance).", "Measured: volume 30.29 Å³/atom (293 K, diffraction)."], "notes_on_the_results": {"notes": ["Through its 8 Se, Ba1 shares faces with 3 Ba, edges with 3 Ba, 3 Bi and 2 In, and corners with 4 Ba, 3 Bi and 2 In. Through its 8 Se, Ba2 shares faces with 3 Ba and 1 Bi, edges with 3 Ba and 2 Bi, and corners with 4 Ba, 2 Bi and 5 In. Through its 6 Se, Bi shares a face with 1 Ba, edges with 5 Ba, 2 Bi and 2 In, and corners with 5 Ba. Through its 4 Se, In shares edges with 2 Ba and 2 Bi, and corners with 7 Ba and 2 In (In–Se–In 111°).", "The relaxed crystal is itself among the listed phases, one from the Materials Project, and the Materials Project or the COD lists a sample in its space group.", "No moments survive from a start with parallel spins.", "The band gap is indirect, from a point near k = (0.26, 1, 0) to Γ. The least direct gap lies at Γ. Here k is in the reciprocal axes of the conventional cell.", "Spin–orbit coupling narrows the gap in r²SCAN+rVV10 little, if at all. In our tests on such compounds of Pb, Bi or Po, that gap was typically 20 to 30% narrower than HSE06's, which may itself be too wide."]}, "run_times": {"relaxation_and_ground_state": ["r²SCAN+rVV10 single point, 2 runs (18 atoms): 31 s (10 k-points) and 95 s (20 k-points, spin-polarised) on 4 vCPUs (Intel Xeon).", "r²SCAN+rVV10 single point (18 atoms, 80 k-points): 14 s on 16 vCPUs (AMD EPYC).", "r²SCAN+rVV10 relaxation (18 atoms, 20 k-points, 7 steps): 17 s on 16 vCPUs (AMD EPYC).", "r²SCAN+rVV10 single point with band energies (18 atoms, 20 k-points, bands at 48 k-points): 18 s on 16 vCPUs (AMD EPYC).", "r²SCAN+rVV10 single point with band energies, 2 runs (18 atoms, 20 k-points, bands at 10 k-points): 34 to 51 s each on 4 vCPUs.", "r²SCAN+rVV10+SOC single point with band energies (18 atoms, 10 k-points, bands at 10 k-points): 40 s on 16 vCPUs (AMD EPYC).", "Together these used 38 vCPU-minutes."]}}